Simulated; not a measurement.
{"formula": "Cr3NiB6", "space_group": "Amm2", "property": "magnetic ground state among collinear orders", "method": {"name": "r²SCAN", "program": "dft", "known_error": "On metals of V to Ni other than oxides and halides in our tests, it told rightly whether a magnet has a net moment or is an antiferromagnet in 82 of 96, made strong magnets' net moments 14% too large on average, and gave moments to 13 of 22 that have no magnetic order. Its competing phases and elements may have used any of our builds. Put on one zero, their energies agreed within 0.13 meV per atom in nine of ten, but about one magnetic run in fifty ended in another state."}, "notes": ["The moments are spins alone, and a site's is that within a sphere whose radius is about 0.4 of its atom's shortest bond.", "A label such as Cr1 counts that element's sites, in the structure's order.", "r²SCAN puts the magnetic metals Cr, Fe and Co too low in energy beside many of their compounds, so one that has been made can seem unstable, most of all where that element is among its competing phases.", "Plain r²SCAN's moments in the antiferromagnetic metals that we tested were about right where the measured ones are large, but 1 to 2 μB too high where those are about 2 μB or less. Plain r²SCAN also gives moments, small or large, to many metals that have no magnetic order."], "caution": "Some of these results are doubtful; see the notes after them.", "values": {"magnetic_order": "antiferromagnetic", "kind_of_order_is_decided_in_this_method": false, "net_moment_μB_per_formula_unit": 0.0, "site_moments_μB": {"Cr1": [1.19, -1.19], "Cr2": [1.9, -1.9], "Cr3": [1.58, -1.58], "Ni": [0.04, -0.04], "B3": [0.04, -0.04]}, "list_of_orders": [{"order": "the ground state's order (spins opposed in half of the Cr1–Cr3 pairs at 2.74 Å, half of the Cr2–Cr3 pairs at 3.00 Å, none of the Cr1–Cr2 pairs at 4.21 Å and all at 4.92 Å)", "energy_meV_per_magnetic_atom": -1.6}, {"order": "spins opposed in all of the Cr1–Cr3 pairs at 2.74 Å, none of the Cr2–Cr3 pairs at 3.00 Å, all of the Cr1–Cr2 pairs at 4.21 Å and all at 4.92 Å", "energy_meV_per_magnetic_atom": 0}, {"order": "spins opposed in all of the Cr1–Cr3 pairs at 2.74 Å, none of the Cr2–Cr3 pairs at 3.00 Å, none of the Cr1–Cr2 pairs at 4.21 Å and all at 4.92 Å", "energy_meV_per_magnetic_atom": 0.7}]}, "structure": {"cell": {"a": 2.933, "b": 3.071, "c": 17.646}, "sites": [["Cr", "2a", 0, 0, 0], ["Cr", "2a", 0, 0, 0.2768], ["Cr", "2b", 0.5, 0, 0.132], ["Ni", "2b", 0.5, 0, 0.4072], ["B", "2a", 0, 0, 0.5832], ["B", "2a", 0, 0, 0.68], ["B", "2a", 0, 0, 0.8795], ["B", "2b", 0.5, 0, 0.5292], ["B", "2b", 0.5, 0, 0.7292], ["B", "2b", 0.5, 0, 0.8262]], "relaxed_in": "r²SCAN", "starting_structure": "a calculated one from the Materials Project"}, "ground_state": {"method": "r²SCAN", "program": "dft", "energy_above_hull_meV_per_atom": 22}, "notes_on_the_results": {"notes": ["By their coarse meshes of k-points, the list's energies can be several meV off.", "The magnetic order is undecided, since the lowest states are too close to rank with confidence. One of them has a net moment of 2.2 μB per formula unit, and the values are for another. Spins are opposed in half of the Cr1–Cr3 pairs at 2.75 Å and in all of the Cr1–Cr1 pairs at 2.93 Å.", "This is the lowest state found from 22 collinear starts. The list's distances and energies, per Cr, are from rougher runs with fewer k-points, on the structure relaxed from parallel spins. With the two compared states relaxed and with the full k-points, this state lies 8.0 meV per Cr below the state that parallel spins led to. Some spins of a parallel start turned over by themselves, so there is no relaxed parallel state to compare with. The list leaves out further states, from +2.3 up.", "In its magnetic order, a distortion shifts atoms by up to 0.01 Å, which is averaged out in the structure that is given."]}}